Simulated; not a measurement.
{"formula": "C10H8O3", "space_group": "P-1", "property": "effective masses", "method": {"name": "r²SCAN+rVV10 without spin–orbit coupling or phonons, as the bare bands' conductivity masses, averaged over each edge's carriers at 300 K", "program": "The DFT code and BoltzTraP2 26.3.1"}, "notes": ["A carrier's mass is the harmonic mean over directions.", "The distance to the next band is the least at one k-point, among the states within 0.1 eV of the edge.", "Values are capped at 50 mₑ. A heavier mass is only rough, and the interpolation's noise can make it far too light.", "Coordinates of k are in the reciprocal axes of the conventional cell.", "The remaining notes are on the crystal's structure and ground state.", "In a crystal of molecules, the gap in r²SCAN+rVV10 was typically 35 to 45% narrower than by G₀W₀ in our tests."], "structure": {"cell": {"a": 6.722, "b": 7.808, "c": 7.898, "alpha": 92.93, "beta": 109.22, "gamma": 104.33}, "sites": [["C", "2i", 0.0141, 0.2497, 0.0757], ["C", "2i", 0.0542, 0.3697, 0.6574], ["C", "2i", 0.0588, 0.4007, 0.1987], ["C", "2i", 0.1087, 0.534, 0.7805], ["C", "2i", 0.1775, 0.7168, 0.4303], ["C", "2i", 0.2018, 0.8359, 0.0289], ["C", "2i", 0.2531, 0.8951, 0.5451], ["C", "2i", 0.3268, 0.6261, 0.8848], ["C", "2i", 0.3252, 0.6386, 0.4032], ["C", "2i", 0.3731, 0.7745, 0.0087], ["H", "2i", 0.1487, 0.2052, 0.0613], ["H", "2i", 0.1707, 0.8906, 0.6444], ["H", "2i", 0.1793, 0.1204, 0.501], ["H", "2i", 0.237, 0.9483, 0.131], ["H", "2i", 0.4307, 0.928, 0.6186], ["H", "2i", 0.4548, 0.5749, 0.8656], ["H", "2i", 0.501, 0.6947, 0.4659], ["H", "2i", 0.4585, 0.1583, 0.9066], ["O", "2i", 0.1999, 0.3109, 0.6326], ["O", "2i", 0.2, 0.0239, 0.4294], ["O", "2i", 0.2742, 0.4844, 0.2949]], "relaxed_in": "r²SCAN+rVV10", "starting_structure": "a measured one from the Crystallography Open Database"}, "values": {"electron_mass_mₑ": 4.3, "electron_masses_by_direction_mₑ": {"at 2° from c": 1.6, "at 16° from [110]": 13, "at 20° from [1−10]": "over 50"}, "electron_density_of_states_mass_mₑ": 6.7, "effective_density_of_conduction_states_at_300_K_per_cm3": 4.4e+20, "conduction_bottom_at": "zone-boundary point k = (0.5, 0, −0.5)", "distance_to_the_next_conduction_band_eV": 0.49, "hole_mass_mₑ": 6.9, "hole_masses_by_direction_mₑ": {"at 19° from the normal to the bc plane": 4.0, "at 12° from the normal to the ab plane": 8.5, "at 15° from b": 16}, "hole_density_of_states_mass_mₑ": 6.3, "effective_density_of_valence_states_at_300_K_per_cm3": 4e+20, "valence_top_at": "zone-boundary point k = (0, 0, 0.5)", "distance_to_the_next_valence_band_eV": 0.06}, "ground_state": {"method": "r²SCAN+rVV10", "program": "dft", "energy_above_hull_meV_per_atom": 238, "magnetic_order": "none"}, "notes_on_the_results": {"notes": ["Electrons, whose edge lies at the zone-boundary point k = (0.5, 0, −0.5): 1.64 mₑ at 2° from c, 13.0 at 16° from [110] and 75 at 20° from [1−10], with a harmonic mean of 4.28. Their density-of-states mass, with all bands and valleys, is 6.75 mₑ. At the edge's own wavevector, the next band lies 0.76 eV higher. Among the states within 0.1 eV of the edge, that vertical distance falls to about 0.49 eV."], "on_the_method": {"known_error": "We have no test on crystals of molecules or on bands as narrow as its electrons' and holes', whose masses depend strongly on the functional, and whose real carriers often hop as small polarons."}}, "run_times": {"this_property": ["r²SCAN+rVV10 single point with band energies, 4 runs (42 atoms, 36 k-points): from 21 s (bands at 76 k-points) to 31 s (bands at 320 k-points) on 16 vCPUs (Intel Xeon), summing to 1.8 min.", "BoltzTraP2, band interpolation and Boltzmann transport (42 atoms, 6 bands, 339 irreducible k-points): 3 s on 4 vCPUs (AMD EPYC).", "Together these used 28 vCPU-minutes."]}}